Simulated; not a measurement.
{"fragment": "SiC", "formula": "SiC", "face": "θ-CuAl₂(001)", "about": "Part of a survey of atoms and small clusters of C, B, Si and P, some with N or O, which a precursor or co-reactant might leave in the thermal atomic layer deposition of CuAl2 on itself. The slab was cut from the crystal at rev-vdW-DF2's lattice (a = 6.044, c = 4.870 Å), and is 7.1 Å thick, with its lowest 55% of atoms held and Al outermost. In rev-vdW-DF2 it had the lowest surface energy of 29 endings of 9 low-index faces that aren't polar, each in its smallest cell, at chemical potentials midway between those of the film's equilibria with its two neighbouring solids. In rev-vdW-DF2's tests of this slab with Cl, CO and an adatom, a finer k-mesh than the energies' moved an energy of adsorption by up to 0.07 eV (5.8%), a wider cell (where the site was the same) by 0.02 eV (1.8%), and more held layers by 0.10 eV (8.0%), where the percentages are of those energies' mean size. The film is taken to be this form of the crystal, though it may grow in another, or be amorphous.", "method": "Plane-wave PAW DFT. rev-vdW-DF2 made the structures and vibrations, from starts that learned potentials proposed, and r²SCAN+rVV10, optB88-vdW and RPBE are single points on those structures. optB88-vdW is close kin to rev-vdW-DF2, so their agreement shows little, and RPBE has no dispersion, so it binds large fragments too weakly. A star marks what is adsorbed. Each fragment is alone in its cell on a clean face, where a film that grows is crowded and rough. Energies are electronic, with no zero-point energy unless they say so. The slab is Al64Cu24, with its lowest 48 atoms held, in a cell of 1.46 nm² by 22.5 Å, with a dipole correction. Its k-mesh is 3×3 for structures and 3×3 for energies, which are extrapolated from a Gaussian smearing of 0.2 eV. Each energy had a search for lower electronic states. rev-vdW-DF2's also tested for a magnet, and the other methods have spin only where it found one. Free molecules and solids were relaxed in rev-vdW-DF2 too, in cells and meshes of their own, and each method has one cutoff for them and the slab. Atoms count as bonded within 1.22 times the sum of their covalent radii plus 0.1 Å, and hollows of different stacking aren't told apart. Wavenumbers are with the slab held still, so by the reduced mass the stretch of a bond to one of its atoms is too low, by up to about half where that atom is much the lighter.", "search": "The learned potential PET-MAD relaxed 40 starts, which were made by docking it at random sites. It then tried 16 changes to the lowest. Another learned potential relaxed 48 more starts. DFT relaxed 3 of the proposed structures.", "known_errors": ["Against 9 binding energies of H, O and small molecules on Ru, Rh and Ir, derived from measurements, the mean absolute error was 0.33 eV (29% of the mean size) in rev-vdW-DF2, 0.49 (43%) in r²SCAN+rVV10, 0.33 (29%) in optB88-vdW and 0.29 (25%) in RPBE. In rev-vdW-DF2, all of them were too strong. RPBE's error is mostly that of NH₃ and two alkanes, which it binds too weakly or not at all. In rev-vdW-DF2, 7 differences between them of over 0.2 eV (0.61 on average) were 25% off, and 100% had the right sign. So rev-vdW-DF2 missed our pass mark (0.2 eV and 25%, with differences under 50% off and 85% right in sign). Trends between faces are barely tested. No measured case had a halogen, a precursor or a large ligand, or was on Mo or a compound.", "No measured case had B, Si, P, a bare cluster or a C–C scission, and the error in an energy of formation grows with each atom.", "A random 75 early fragments were searched again, about three times as hard and from another seed. In rev-vdW-DF2 that found a state over 0.1 eV lower (3% of a mean formation energy) in 6 of them, by at most 0.8 eV. The larger ones among them had had about 50 to 65 starts on PET-MAD, where later ones have 112."], "formation_energy_eV": {"reaction": "CH4(g) + SiH4(g) → SiC* + 4 H2(g)", "rev-vdW-DF2": 1.91, "r²SCAN+rVV10": 2.23, "optB88-vdW": 1.85, "RPBE": 2.28, "range": "0.43 eV, 21% of their mean size (0.38 eV without RPBE)", "signs": "agree"}, "in_rev-vdW-DF2": {"bonded": "C to 3 Al; Si to 3 Al", "bonds_to_the_slab_Å": {"C1–Al(s)": [2.0, 2.03, 2.03], "Si2–Al(s)": [2.69, 2.8, 2.8]}, "own_bonds_Å": {"C1–Si2": 1.79}, "bader_charge_e": -2.21, "bader_charges_e": {"C1": -2.79, "Si2": 0.58}, "work_function_eV": {"clean": 4.06, "with_it": 4.21}, "largest_move_of_a_slab_atom_Å": 0.66, "wavenumbers_cm-1": "69 165 246 430 443 828", "poses_and_their_eV_above_it_on_the_structures_mesh": [["C to 3 Al; Si to 3 Al", 0.0], ["C to 2 Al and 1 Cu; Si to 2 Al and 1 Cu", 0.04], ["C to 3 Al and 1 Cu; Si to 4 Al and 1 Cu", 0.19]], "structure_Å": "C1 0.00 0.00 1.25; Si2 -1.07 1.07 2.21; Al(s) -1.48 -0.61 0.01; Al(s) 0.61 1.48 0.01; Al(s) 1.28 -1.28 0.39; Al(s) -2.39 2.39 0.28"}, "run_times": ["a search for a fragment's poses with the learned potential PET-MAD (90 atoms): 130 s on 16 vCPUs (AMD EPYC).", "relaxations with a learned potential, and not DFT (90 atoms): 5 s on one shared H100.", "rev-vdW-DF2 relaxation of a slab, 4 runs (88 to 90 atoms): 45 to 133 s each on 16 vCPUs (AMD EPYC, Intel Xeon).", "rev-vdW-DF2 single point on a slab, with a search for lower electronic states, 4 runs (88 to 90 atoms): 23 to 234 s each on 16 vCPUs (AMD EPYC).", "r²SCAN+rVV10 single point on a slab, with a search for lower electronic states, 2 runs (88 to 90 atoms): 96 to 138 s each on 16 vCPUs (AMD EPYC).", "optB88-vdW single point on a slab, with a search for lower electronic states, 2 runs (88 to 90 atoms): 29 to 88 s each on 16 vCPUs (AMD EPYC, Intel Xeon).", "RPBE single point on a slab, with a search for lower electronic states, 2 runs (88 to 90 atoms): 28 to 114 s each on 16 vCPUs (AMD EPYC, Intel Xeon).", "rev-vdW-DF2 force constants of an adsorbate by finite differences in the DFT code (90 atoms): 471 s on 16 vCPUs (Intel Xeon)."]}